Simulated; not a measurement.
{"formula": "Mg2GeO4", "space_group": "Pnma", "property": "point defect", "of": {"defect": "Sm on Mg's site", "site": ["Mg", "4c", 0.2243, 0.25, 0.4928]}, "method": {"name": "r²SCAN supercell at one k-point, searched from several starting structures in PBEsol, relaxed in VASP, given its energies by single points in our DFT code, corrected for its size, and set against HSE06's band edges, with the 4f electrons of Sm held in the core, as many as Sm³⁺ has", "program": "VASP 6.6.1 for the supercells' structures, with our DFT code for their energies, our DFT code for the band edges and the permittivity, and pydefect 0.10.1 for the correction", "known_error": "This sort of defect wasn't checked systematically, but donors' levels deeper than 0.1 eV were 0.4 eV from measured ones on average, and anion vacancies' 0.6 eV; any level at which the 4f shell of Sm gains or loses an electron is missing, and so is any charge that needs one; formation energies were 0.5 eV off for Schottky and Frenkel pairs, nearly all in halides, and a like calculation of neutral oxygen vacancies was 0.8 eV off. All those tests but the oxygen vacancies' had VASP's energies for the supercells, and not our DFT code's. The cells weren't relaxed again in our DFT code, which would usually change the energies only slightly."}, "notes": ["The remaining notes are on the crystal's structure and ground state.", "A real form can lie above another if it is made at high pressure or temperature. DFT can also misrank two forms, as r²SCAN puts rutile above anatase, and hcp Co above bcc.", "The gap in r²SCAN is typically 20 to 30% too narrow, by our tests."], "caution": "Some of these results are doubtful; see the notes after them.", "values": {"host_band_gap_eV": 5.47, "stable_charges": null, "transition_levels": [{"charges": "+1/0", "above_valence_band_eV": null, "below_conduction_band_eV": null}, {"charges": "0/-1", "above_valence_band_eV": null, "below_conduction_band_eV": null}], "formation_energy_with_fermi_level_at_valence_band_top_eV": {"+1": -2.33, "0": null, "-1": 7.66}, "formation_energy_with_fermi_level_in_mid_gap_eV": 0.4, "growth_for_these_energies": {"favours_the_defect": "most", "chemical_potentials_from_elements_at_0_K_eV": {"Sm": -5.5, "Mg": -3.26}, "in_equilibrium_with": ["elemental Ge", "solid Mg₁₄Ge₅O₂₄ from the Materials Project", "solid Sm₂Ge₂O₇ from the Materials Project"]}, "unpaired_electrons_outside_4f_shells": {"+1": 0, "0": 1, "-1": 0}}, "structure": {"cell": {"a": 10.292, "b": 6.023, "c": 4.913}, "sites": [["Mg", "4a", 0, 0, 0], ["Mg", "4c", 0.2243, 0.25, 0.4928], ["Ge", "4c", 0.4053, 0.25, 0.9356], ["O", "4c", 0.06, 0.25, 0.7292], ["O", "4c", 0.4082, 0.25, 0.2883], ["O", "8d", 0.1647, 0.521, 0.2661]], "relaxed_in": "r²SCAN", "starting_structure": "a calculated one from the Materials Project"}, "ground_state": {"method": "r²SCAN", "program": "our DFT code", "energy_above_hull_meV_per_atom": 18, "magnetic_order": "none"}, "notes_on_the_results": {"notes": ["Charges from +1 to −1 were calculated, in a supercell of 112 atoms whose images lie 11.5 Å apart. There, at one mean-value k-point, away from Γ, VASP relaxed ten defect structures with PBEsol, and then, with r²SCAN, the best at each charge that the defect held. A relaxation stops, often at its first step in the second functional, once it is predicted to gain under 4 meV more in the first or 8 meV in the second, and that gain is counted. One that runs out of steps may have up to 50 meV left. The size correction (after Kumagai and Oba) uses a static permittivity of 7.4 to 7.7 by axis. Of two sites it is on the one that is lowest at a charge of +1, by 0.93 eV in PBEsol. Its other charges were started only there, and on another site its levels may differ.", "Aligned by the mean electrostatic potential, HSE06's valence-band top lies 0.85 eV below r²SCAN's, and its conduction-band bottom 0.27 eV above r²SCAN's, whose gap is 4.35 eV with the supercell's settings. Unless it is said below, a deep level stays put while those edges move, so its depth changes by that edge's shift.", "The formation energies and levels are from single points in our DFT code with r²SCAN, at the same k-point, on the structures that VASP relaxed: the perfect cell's and the defect's at charges of +1 and −1, and also as the trapped electron distorts it. The elements' energies are our DFT code's too, as the chemical potentials are. The structures, the spins, the orbitals that decide which states count and the relaxation that follows a capture are VASP's. So are r²SCAN's own gap and band edges above. Our DFT code holds the 4f electrons of Sm in the core too, with an f projector that was set by agreement with VASP.", "The charges' crossing (+1/−1) lies 5.00 eV above the valence-band top.", "At a charge of +1, it has 6 O at 2.21 to 2.39 Å, where Mg had 6 O at 2.05 to 2.24 Å. At a charge of −1, it has 6 O at 2.17 to 2.47 Å, where Mg had 6 O at 2.05 to 2.24 Å, and one O atom has moved 1.3 Å off its site. At a charge of 0 the defect has the localised electron. 32% of its orbital is on one Ge, with 49% in all on three O and 8% on one Sm nearby. The Ge's 4 bonds to O, of 1.76 to 1.79 Å, lengthen by between 0.08 and 0.14 Å. The Ge moves 0.27 Å relative to those neighbours.", "The following capture's numbers are only for information, and aren't settled, since the energy of one of its two charges isn't. At a charge of 0 the defect can capture a hole from the valence-band top, which frees 4.66 eV. The atoms then move, by 4.1 amu^½ Å in mass-weighted distance, and give 2.03 eV to phonons, so the emission peaks at 2.63 eV. Of that relaxation, 0.35 eV is the correction for the cell's size, mostly for the ions' polarisation beyond it. The motion and its forces are only those within the cell. By the forces that set off that motion, the phonons' mean energy is 58 meV, and so the Huang–Rhys factor is 35. That makes the band 0.81 eV wide at half its height in the cold, and 0.90 eV at 300 K. The two states' parabolas cross 0.85 eV up, which is the classical barrier to capture without light. Any error in HSE06's gap passes into these energies.", "The 4f electrons of Sm are held in the core, so any band edge, level or trapping that they would bring is left out. At a charge of −1 the extra electrons spread widely from each of the search's usual starting structures that settled in PBEsol, whose conduction band lies too low. So four distorted starting structures were relaxed again at a k-point where that band lies 0.85 eV higher. The lowest structure that kept those electrons localised was relaxed in r²SCAN at the usual k-point, and kept them there too.", "At a charge of 0 the electron is loosely trapped. In our tests such ones came out up to 1.1 eV deeper than in HSE06, so that charge's energy and levels aren't settled.", "These numbers aren't settled, and are only for information. The charges that came out stable are +1, 0 and −1. With the Fermi level at the valence-band top, the formation energy came out at 2.33 eV at a charge of 0. A localised carrier's energy is from an orbital of the distorted cell without it, and moves with its band edge from r²SCAN to HSE06. Counted from the valence-band top, the runs put the level (+1/0) at 4.66 eV and the level (0/−1) at 5.33 eV.", "O₂ is taken as no richer than at 1000 K and 1 bar, and all else is at 0 K. With the Fermi level less than 2.33 eV above the valence-band top its energy is below zero, so it would form until it had pushed the Fermi level back.", "Only the nearest neighbours are listed, so longer bonds may be left out. HSE06 often makes so wide a gap too narrow, by a few tenths of an eV or, in the widest, by over 2 eV, so levels may lie further from one edge or both than is given, and one just inside the true gap may be missed. The edges' error also passes into the formation energies of charged states, and of those with a shallow or localised carrier.", "The remaining notes are on the crystal's structure and ground state.", "The crystal lies 18 meV per atom above another structure of this formula, a measured one (COD 9010486) in space group Fd-3m."]}, "run_times": {"this_property": ["Our DFT code, r²SCAN single point, 2 runs: 12 s (28 atoms, 36 k-points) and 77 s (112 atoms, 1 k-point) on 4 vCPUs.", "Our DFT code, r²SCAN single point, 3 runs (112 atoms, 1 k-point, charged cell): 28 s each on 16 vCPUs (Intel Xeon), summing to 84 s.", "Our DFT code, HSE06 single point (28 atoms, 16 k-points): 42 s on 16 vCPUs (AMD EPYC).", "Our DFT code, r²SCAN single point with band energies, 2 runs (28 atoms, 64 k-points): 22 s (bands at 4 k-points) and 49 s (bands at 14 k-points) on 4 vCPUs.", "Our DFT code, r²SCAN DFPT Γ-point phonons, permittivity and Born charges with their ground state (28 atoms, 36 k-points, further k-points of its own for the field's response): 74 s on 16 vCPUs (AMD EPYC).", "pydefect, finite-size charge corrections, 18 runs: 2 to 4 s each on 4 vCPUs, summing to 45 s.", "Its runs, timed or not, include those on the perfect crystal, and any on an element, but not those behind its hull of competing phases."]}}